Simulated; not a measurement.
{"formula": "Nb2Ru5Ge", "space_group": "Pbam", "property": "relaxed structure and formation energy", "method": {"name": "r²SCAN", "program": "dft", "known_error": "On alloys and other crystals with few anions or none in our tests, it missed measured formation enthalpies by 0.05 eV per atom and volumes by 1.5% on average. Its competing phases and elements may have used any of our builds. Put on one zero, their energies agreed within 0.13 meV per atom in nine of ten, but about one magnetic run in fifty ended in another state."}, "notes": ["The hull is built from a list of measured and predicted phases of these elements, in the same method. Most of those were relaxed by a learned potential and then loosely by DFT, which in a few left the potential's cell as it was.", "In our tests the cohesive energies of 22 transition metals missed by 0.4 eV per atom on average, and a compound carries its elements' errors in proportion.", "The states at the Fermi level are averaged over about 0.1 eV.", "A label such as Ru1 counts that element's sites, in the structure's order.", "The formation energy is relative to bcc Nb, hcp Ru and diamond Ge.", "Our list of phases has no other structure of this formula, so none was compared."], "structure": {"cell": {"a": 5.393, "b": 10.615, "c": 4.058}, "sites": [["Nb", "4g", 0.1732, 0.1402, 0], ["Ru", "2b", 0, 0, 0.5], ["Ru", "4g", 0.1854, 0.3908, 0], ["Ru", "4h", 0.0793, 0.75, 0.5], ["Ge", "2d", 0, 0.5, 0.5]], "relaxed_in": "r²SCAN", "before_relaxation": {"source": "a calculated one from the Alexandria database", "space_group": "Pbam", "cell": {"a": 5.449, "b": 10.762, "c": 4.077}, "sites": [["Nb", "4g", 0.176, 0.1404, 0], ["Ru", "2b", 0, 0, 0.5], ["Ru", "4g", 0.1876, 0.3907, 0], ["Ru", "4h", 0.074, 0.7519, 0.5], ["Ge", "2d", 0, 0.5, 0.5]]}}, "values": {"formation_energy_eV_per_atom": -0.347, "energy_above_hull_meV_per_atom": 0, "cohesive_energy_eV_per_atom": 6.38, "band_gap_eV": 0.0, "states_at_fermi_level_per_eV_per_atom": 0.65, "unenhanced_sommerfeld_coefficient_mJ_per_K2_per_mol_of_atoms": 1.54, "density_g_per_cm3": 10.92, "volume_Å3_per_atom": 14.52, "magnetic_order": "none", "dimensions_of_bonding": 3, "is_polar": false, "nearest_neighbours_Å": {"Ru–Ge": 2.54, "Nb–Ru": 2.65}, "neighbours": {"Nb": "10 Ru at 2.65 to 2.78 Å and 2 Ge at 3.07 Å", "Ru1": "4 Nb at 2.68 Å, 6 Ru (2 at 2.69 and 4 at 2.89 Å) and 2 Ge at 2.70 Å [cuboctahedron]", "Ru2": "2 Ge at 2.54 Å, 4 Nb at 2.65 to 2.78 Å and 7 Ru at 2.82 to 3.06 Å", "Ru3": "1 Ge at 2.69 Å, 7 Ru at 2.69 to 2.90 Å and 4 Nb (2 at 2.69 and 2 at 2.71 Å) [cuboctahedron]", "Ge": "8 Ru (4 at 2.54, 2 at 2.69 and 2 at 2.70 Å) and 4 Nb at 3.07 Å"}, "shortest_distances_of_other_pairs_Å": {"Nb–Nb": 3.51}, "lowest_mixture_of_other_formulas": [{"formula": "Nb2Ru3Ge2", "space_group": "R3m", "share_of_atoms": 0.438, "formation_energy_eV_per_atom": -0.464, "structure_is_from": "OQMD"}, {"formula": "Nb3Ru5", "space_group": "Pbam", "share_of_atoms": 0.333, "formation_energy_eV_per_atom": -0.292, "structure_is_from": "our own calculations"}, {"formula": "Ru", "share_of_atoms": 0.229}], "energy_above_that_mixture_meV_per_atom": -47}, "notes_on_the_results": {"notes": ["DFT reaches this structure both by itself and after a learned potential has taken the relaxation's first steps. No distortion of lower symmetry was looked for, except any that an order of spins or orbitals brings, so the crystal may be unstable against one.", "No lower state came from starting with parallel or opposed spins."]}, "run_times": {"relaxation_and_ground_state": ["The learned potential PET-MAD, first guess at the structure, which DFT may not use (16 atoms): 11 s on 4 vCPUs (AMD EPYC).", "r²SCAN single point, 4 runs (16 atoms): from 12 s (160 k-points, light settings) to 23 s (48 k-points, spin-polarised) on 4 vCPUs (AMD EPYC), summing to 71 s.", "r²SCAN single point, 10 runs: from 12 s (16 atoms, 140 k-points, spin-polarised, light settings) to 35 s (32 atoms, 80 k-points, spin-polarised, light settings) on 16 vCPUs (AMD EPYC), summing to 3.1 min.", "r²SCAN relaxation, 3 runs (16 atoms): from 8 s (60 k-points, 5 steps) to 26 s (378 k-points, 6 steps) on 16 vCPUs (AMD EPYC), summing to 50 s.", "r²SCAN single point with band energies (16 atoms, 192 k-points, bands at 183 k-points): 18 s on 16 vCPUs (AMD EPYC).", "Together these used 74 vCPU-minutes."]}}